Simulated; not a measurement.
{"formula": "Y4CuGa", "space_group": "C2/c", "property": "relaxed structure and formation energy", "method": {"name": "r²SCAN", "program": "dft", "known_error": "On alloys and other crystals with few anions or none in our tests, it missed measured formation enthalpies by 0.05 eV per atom and volumes by 1.5% on average. Its competing phases and elements may have used any of our builds. Put on one zero, their energies agreed within 0.13 meV per atom in nine of ten, but about one magnetic run in fifty ended in another state."}, "notes": ["A learned potential took the relaxation's first steps, and DFT finished it. No distortion of lower symmetry was looked for, except any that an order of spins or orbitals brings, so the crystal may be unstable against one.", "The hull is built from a list of measured and predicted phases of these elements, in the same method. Most of those were relaxed by a learned potential and then loosely by DFT, which in a few left the potential's cell as it was.", "In our tests the cohesive energies of 22 transition metals missed by 0.4 eV per atom on average, and a compound carries its elements' errors in proportion.", "The states at the Fermi level are averaged over about 0.1 eV.", "A label such as Y1 counts that element's sites, in the structure's order.", "The formation energy is relative to hcp Y (ferromagnetic in r²SCAN, unlike the real metal; the moments lower that metal by about 40 meV per Y atom), fcc Cu and α-Ga.", "Our list of phases has no other structure of this formula, so none was compared."], "caution": "Some of these results are doubtful; see the notes after them.", "values": {"formation_energy_eV_per_atom": -0.26, "energy_above_hull_meV_per_atom": 93, "cohesive_energy_eV_per_atom": 4.13, "band_gap_eV": 0.0, "states_at_fermi_level_per_eV_per_atom": 0.76, "unenhanced_sommerfeld_coefficient_mJ_per_K2_per_mol_of_atoms": 1.8, "density_g_per_cm3": 5.06, "volume_Å3_per_atom": 26.76, "magnetic_order": "ferromagnetic", "kind_of_order_is_decided_in_this_method": false, "net_moment_μB_per_formula_unit": 1.3, "dimensions_of_bonding": 3, "is_polar": false, "nearest_neighbours_Å": {"Y–Cu": 2.74, "Y–Ga": 2.98}, "neighbours": {"Y1": "2 Ga at 3.03 and 3.11 Å, 2 Cu at 3.13 and 3.15 Å and 7 Y at 3.54 to 3.71 Å", "Y2": "2 Cu at 2.74 and 2.92 Å, 2 Ga at 2.98 and 3.14 Å and 7 Y at 3.46 to 3.67 Å", "Cu": "8 Y at 2.74 to 3.15 Å and 2 Cu at 3.18 Å", "Ga": "8 Y at 2.98 to 3.14 Å"}, "lowest_mixture_of_other_formulas": [{"formula": "Y3Ga2", "space_group": "I4/mcm", "share_of_atoms": 0.417, "formation_energy_eV_per_atom": -0.653, "structure_is_from": "the Materials Project"}, {"formula": "YCu", "space_group": "Pnma", "share_of_atoms": 0.333, "formation_energy_eV_per_atom": -0.242, "structure_is_from": "the Materials Project"}, {"formula": "Y", "share_of_atoms": 0.25}], "energy_above_that_mixture_meV_per_atom": 93}, "structure": {"cell": {"a": 8.994, "b": 13.599, "c": 6.355, "beta": 124.27}, "sites": [["Y", "8f", 0.1268, 0.1868, 0.0998], ["Y", "8f", 0.2079, 0.4361, 0.2926], ["Cu", "4e", 0, 1.0009, 0.25], ["Ga", "4e", 0, 0.6286, 0.25]], "relaxed_in": "r²SCAN", "before_relaxation": {"source": "a calculated one from the Alexandria database", "space_group": "C2/c", "cell": {"a": 8.971, "b": 13.557, "c": 6.208, "beta": 122.02}, "sites": [["Y", "8f", 0.1253, 0.1865, 0.0963], ["Y", "8f", 0.2073, 0.4339, 0.2996], ["Cu", "4e", 0, 0.998, 0.25], ["Ga", "4e", 0, 0.6294, 0.25]]}}, "notes_on_the_results": {"notes": ["A rougher run with slight opposed spins ended close enough in energy to parallel spins that those may not be the lowest, so the kind of order isn't decided.", "DFT often gives a metal weak moments that the real one lacks, so this one's may not be real."]}, "run_times": {"relaxation_and_ground_state": ["The learned potential PET-MAD, first guess at the structure, which DFT may not use (12 atoms): 15 s on 4 vCPUs (AMD EPYC).", "r²SCAN single point, 2 runs (12 atoms): 30 s (120 k-points, light settings) and 44 s (36 k-points, spin-polarised) on 4 vCPUs (Intel Xeon).", "r²SCAN single point, 9 runs (12 atoms): from 15 s (120 k-points, spin-polarised, light settings) to 59 s (288 k-points, spin-polarised) on 16 vCPUs, summing to 5.0 min.", "r²SCAN relaxation, 2 runs (12 atoms, 120 k-points): 20 s (6 steps) and 1.8 min (spin-polarised, 7 steps) on 16 vCPUs (Intel Xeon).", "r²SCAN single point with band energies (12 atoms, 288 k-points, bands at 222 k-points, spin-polarised): 56 s on 16 vCPUs (AMD EPYC).", "Together these used 2.3 vCPU-hours."]}}